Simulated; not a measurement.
{"formula": "CrNi5Sb", "space_group": "P4/mmm", "property": "relaxed structure and formation energy", "method": {"name": "r²SCAN", "program": "dft", "known_error": "On magnetic metals in our tests, it missed measured formation enthalpies by 0.08 eV per atom and volumes by 2% on average. Its competing phases and elements may have used any of our builds. Put on one zero, their energies agreed within 0.13 meV per atom in nine of ten, but about one magnetic run in fifty ended in another state."}, "notes": ["The values with spin–orbit coupling rest on a further run, with no atom moved and the spins started along c. All the others leave it out.", "The hull is built from a list of measured and predicted phases of these elements, in the same method. Most of those were relaxed by a learned potential and then loosely by DFT, which in a few left the potential's cell as it was.", "In our tests the cohesive energies of 22 transition metals missed by 0.4 eV per atom on average, and a compound carries its elements' errors in proportion.", "The states at the Fermi level are averaged over about 0.1 eV.", "A label such as Ni1 counts that element's sites, in the structure's order.", "Our list of phases has no other structure of this formula, so none was compared.", "r²SCAN puts the magnetic metals Cr, Fe and Co too low in energy beside many of their compounds, so one that has been made can seem unstable, most of all where that element is among its competing phases. In our tests, the formation energies of CoSb, Co₂P, Zr₂Co, HfCo₂, FeGe, FeSi and Cr₃Si lay about 0.1 to 0.2 eV per atom above measured ones, but those of Pt's alloys with Cr or Fe (CrPt₃, FePt, FePt₃ and Fe₃Pt) lay about as far below.", "r²SCAN can give a metal moments that are too large, or that the real one lacks, and can choose the wrong order."], "values": {"formation_energy_eV_per_atom": 0.016, "energy_above_hull_meV_per_atom": 89, "cohesive_energy_eV_per_atom": 4.17, "band_gap_eV": 0.0, "states_at_fermi_level_per_eV_per_atom": 0.54, "unenhanced_sommerfeld_coefficient_mJ_per_K2_per_mol_of_atoms": 1.26, "density_g_per_cm3": 8.59, "volume_Å3_per_atom": 12.9, "magnetic_order": "ferromagnetic", "kind_of_order_is_decided_in_this_method": true, "net_moment_μB_per_formula_unit": 2.94, "formation_energy_with_spin_orbit_eV_per_atom": 0.018, "band_gap_with_spin_orbit_eV": 0.0, "states_at_fermi_level_with_spin_orbit_per_eV_per_atom": 0.54, "dimensions_of_bonding": 3, "is_polar": false, "nearest_neighbours_Å": {"Cr–Ni": 2.49, "Ni–Ni": 2.49, "Ni–Sb": 2.56}, "neighbours": {"Cr": "12 Ni (8 at 2.49 and 4 at 2.50 Å) [cuboctahedron]", "Ni1": "8 Ni at 2.49 Å and 4 Cr at 2.50 Å [cuboctahedron]", "Ni2": "2 Cr at 2.49 Å, 6 Ni (2 at 2.49 and 4 at 2.50 Å) and 2 Sb at 2.56 Å", "Sb": "8 Ni at 2.56 Å"}, "shortest_distances_of_other_pairs_Å": {"Cr–Cr": 3.54, "Sb–Sb": 3.54}, "lowest_mixture_of_other_formulas": [{"formula": "Ni", "share_of_atoms": 0.571}, {"formula": "NiSb", "space_group": "P6_3/mmc", "share_of_atoms": 0.286, "formation_energy_eV_per_atom": -0.255, "structure_is_from": "the Materials Project"}, {"formula": "Cr", "share_of_atoms": 0.143}], "energy_above_that_mixture_meV_per_atom": 89}, "structure": {"cell": {"a": 3.538, "c": 7.213}, "sites": [["Cr", "1a", 0, 0, 0], ["Ni", "1c", 0.5, 0.5, 0], ["Ni", "4i", 0, 0.5, 0.2431], ["Sb", "1d", 0.5, 0.5, 0.5]], "relaxed_in": "r²SCAN", "before_relaxation": {"source": "a guess, made by putting other elements into a known structure and scaling its cell", "space_group": "P4/mmm", "cell": {"a": 3.726, "c": 6.576}, "sites": [["Cr", "1a", 0, 0, 0], ["Ni", "1c", 0.5, 0.5, 0], ["Ni", "4i", 0, 0.5, 0.2896], ["Sb", "1d", 0.5, 0.5, 0.5]]}}, "notes_on_the_results": {"notes": ["DFT reaches this structure both by itself and after a learned potential has taken the relaxation's first steps. No distortion of lower symmetry was looked for, except any that an order of spins or orbitals brings, so the crystal may be unstable against one.", "The formation energy is relative to antiferromagnetic bcc Cr, ferromagnetic fcc Ni and rhombohedral Sb."]}, "run_times": {"relaxation_and_ground_state": ["The learned potential PET-OMat, first guess at the structure, which DFT may not use (7 atoms): 13 s on 4 vCPUs (AMD EPYC).", "r²SCAN single point, 14 runs: from 8 s (7 atoms, 486 k-points, light settings) to 30 s (14 atoms, 256 k-points, spin-polarised, light settings) on 4 vCPUs (AMD EPYC), summing to 4.4 min.", "r²SCAN single point, 6 runs (spin-polarised): from 12 s (14 atoms, 256 k-points, light settings) to 40 s (28 atoms, 128 k-points, light settings) on 16 vCPUs (AMD EPYC), summing to 1.9 min.", "r²SCAN relaxation, 2 runs (spin-polarised, 5 steps): 12 s (7 atoms, 432 k-points) and 24 s (14 atoms, 490 k-points) on 16 vCPUs (AMD EPYC).", "r²SCAN relaxation, 2 runs (7 atoms, spin-polarised): 13 s (192 k-points, 4 steps) and 18 s (150 k-points, 7 steps) on 4 vCPUs (AMD EPYC).", "r²SCAN single point (14 atoms, 490 k-points, spin-polarised): 1.9 min on 16 vCPUs (AMD EPYC).", "r²SCAN relaxation (14 atoms, 490 k-points, spin-polarised, 6 steps): 6.1 min on 16 vCPUs (AMD EPYC).", "r²SCAN single point with band energies (7 atoms, 980 k-points, bands at 234 k-points, spin-polarised): 15 s on 16 vCPUs (AMD EPYC).", "r²SCAN single point with density of states (7 atoms, 216 k-points, 1,728-point k-mesh for the density of states, spin-polarised): 27 s on 4 vCPUs (AMD EPYC).", "r²SCAN+SOC single point with density of states (7 atoms, 216 k-points, 1,728-point k-mesh for the density of states): 24 s on 16 vCPUs (AMD EPYC).", "Together these used 3.3 vCPU-hours."]}}